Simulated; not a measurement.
{"formula": "TaNb4C4", "space_group": "I4/m", "property": "optical response and colour of a metal", "method": {"name": "r²SCAN", "program": "dft", "known_error": "In our tests on 21 metals, its reflectance near 633 nm missed the measured one by 4 percentage points in the median, but by 19 to 28 in copper, TiN and AuAl₂, and in an earlier test by 38 in VN."}, "notes": ["The spectrum is that of independent particles, without local fields or spin–orbit coupling. The free electrons' damping isn't calculated, but taken as 0.1 eV. The transitions between bands are smeared by 0.1 eV, and their lifetimes, which would smooth peaks and dips, are left out.", "A reflectance is a flat surface's at normal incidence, and the colour is that of its mirror reflection in daylight. They and ε are means over polarisations. The film is free-standing and has that mean ε, and the sunlight is AM1.5G. The sphere is far smaller than the wavelength, and a value for a range is a mean over photon energy.", "The lowest plasmon is taken as the first energy at which ε₁ rises through zero with an ε₂ under 2, or under 5 if that zero is sharp. The strongest peak of energy loss can lie far higher. Over 8 eV ε₁ often grazes zero, so the plasmon can be many eV wide, and another zero could have counted. Its energy hasn't been tested against measurement."], "values": {"unscreened_plasma_energy_of_free_electrons_eV": 4.0, "least_unscreened_plasma_energy_over_polarisations_eV": 3.84, "polarisation_of_plasmon_and_onset": "along c", "lowest_plasmon_eV": 22.86, "interband_onset_eV": null, "reflectance_percent": {"450 nm": 54, "550 nm": 52, "633 nm": 57, "650 nm": 57}, "permittivity_at_633_nm": {"ε1": 0.74, "ε2": 26}, "interband_ε2": {"0.5 eV": 71, "0.75 eV": 41, "1 eV": 35, "1.25 eV": 29, "1.5 eV": 30, "2 eV": 25, "3 eV": 16, "5 eV": 11}, "colour_CIELAB": {"L*": 78, "a*": 3, "b*": 0, "C*": 3}, "sunlight_absorbed_by_an_opaque_piece_percent": 42, "daylight_through_a_10_nm_film_percent": 21, "width_of_hyperbolic_range_eV": 0.0, "absorption_of_a_small_sphere_in_water_um2_per_um3": {"400 to 700 nm": 13, "700 to 1350 nm": 4.4}, "mean_interband_ε2_from_800_to_2500_nm": 38}, "structure": {"cell": {"a": 6.998, "c": 4.515}, "sites": [["Ta", "2a", 0, 0, 0], ["Nb", "8h", 0.1918, 0.392, 0], ["C", "8h", 0.097, 0.7013, 0]], "relaxed_in": "r²SCAN", "starting_structure": "a calculated one from the Alexandria database"}, "ground_state": {"method": "r²SCAN", "program": "dft", "energy_above_hull_meV_per_atom": 40, "magnetic_order": "none"}, "notes_on_the_results": {"notes": ["The free electrons' plasma energy is 4.00 eV (3.8 across c and 4.3 along c). The plasmon is given for light polarised along c, where the crystal conducts best. That polarisation's ε₁ first rises through zero at 0.82 eV, but with an ε₂ of 30 that is too damped to count as a plasmon. The lowest zero that is sharp, or has little loss, is the plasmon at 22.86 eV.", "For light polarised along c, the ε₂ of the transitions between bands is already over 1 at 0.3 eV, the lowest energy that is looked at, so no onset is given. A clear window, in which it stays under 1 just above the plasmon, is looked for only where the plasmon lies under 5 eV.", "At 633 nm, depending on the polarisation, it reflects 58% across c and 56% along c, a contrast of 2 points.", "The absorption of a small sphere of it in water has no strong, clear peak between 0.5 and 5 eV, but rises to 43 μm² per μm³ by 5 eV. The sphere's plasmon needs ε₁ near −3.5 and a small ε₂.", "From 2.91 eV to 3.47 eV, ε₁ is negative for one polarisation and positive for another, and that is the widest of several such stretches. But to count as hyperbolic it has to be larger in size than ε₂ in both, and no such range is 0.05 eV wide. Within that stretch it comes nearest at 3.26 eV, where ε is −1.8 + 13i across c and 1.6 + 12i along c."]}, "run_times": {"this_property": ["r²SCAN single point with independent-particle optics (9 atoms, 640 k-points, 61 empty bands): 7.7 min on 4 vCPUs (AMD EPYC)."]}}